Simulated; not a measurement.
{"formula": "Ru", "space_group": "P6_3/mmc", "property": "dilute substitutional solute", "of": {"solute": "V"}, "method": {"name": "r²SCAN supercell, relaxed in a fixed cell and corrected for its strain", "program": "dft", "known_error": "In pure non-magnetic metals, plain r²SCAN missed 22 measured heats of solution by 0.13 eV on average and up to 0.5, 32 changes of volume by 0.6 Å³ and up to 3.8, with transition metals' the worst, and 18 bindings with a vacancy by 0.07 eV and up to 0.2, and all three heats at saturation were 0.3 to 0.7 eV too high."}, "notes": ["One atom of V took the place of one of Ru in a supercell of 48 atoms that repeats every 9.4 Å, and the atoms were relaxed in the fixed cell.", "No site between the atoms was calculated. Each relaxation kept its starting symmetry, so a lower form with less would have been missed. Zero-point motion and the entropy of vibrations are left out."], "structure": {"cell": {"a": 2.704, "c": 4.261}, "sites": [["Ru", "2c", "1/3", "2/3", 0.25]], "relaxed_in": "r²SCAN", "starting_structure": "a measured one from the Crystallography Open Database"}, "values": {"replaces": "Ru", "heat_of_solution_from_its_element_eV": -0.7, "heat_of_solution_at_saturation_eV": 0.07, "change_of_volume_Å3_per_solute_atom": -0.4}, "ground_state": {"method": "r²SCAN", "program": "dft", "energy_above_hull_meV_per_atom": 0, "magnetic_order": "none"}, "notes_on_the_results": {"notes": ["Its heat of solution is −0.70 eV, counted from bcc V (space group Im-3m), so dissolving it gives off heat. At saturation the heat is 0.07 eV, with a chemical potential, counted from the element at 0 K, of −0.77 eV for V, in equilibrium with solid V₃Ru₅ (structure by analogy). That heat depends on how stable solid V₃Ru₅ really is, for which only a predicted structure was used. The higher that is, the less dissolves.", "Relaxing moves the nearest atoms: 12 Ru by 0.01 Å inwards on average. By the cell's stress and the host's bulk modulus, each atom of V would shrink the crystal by 0.4 Å³, or 3% of a mean atom's volume. The V has next to no moment."]}, "run_times": {"this_property": ["Choice of a supercell: 3 s on 16 vCPUs (AMD EPYC).", "r²SCAN single point, 3 runs (2 atoms, 5,184 k-points): 7 to 11 s each on 4 vCPUs (AMD EPYC), summing to 25 s.", "r²SCAN single point, 2 runs (48 atoms): 51 s (3×3×3 k-mesh, spin-polarised) and 95 s (6×6×6 k-mesh) on 16 vCPUs (AMD EPYC).", "r²SCAN relaxation in a fixed cell, 4 runs (48 atoms, 3×3×3 k-mesh): from 27 s (4 steps) to 76 s (spin-polarised, 4 steps) on 16 vCPUs (AMD EPYC), summing to 3.3 min.", "Together these used 94 vCPU-minutes.", "Its runs, timed or not, include those on the perfect crystal, but not any shared ones behind its elements' energies and its competing phases."]}}